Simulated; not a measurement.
{"formula": "Co3GaGe2", "space_group": "P6/mmm", "property": "surface energy and work function", "of": {"face": "(0 0 0 1)", "termination": "half a plane of Ge, with Co3Ga at 1.93 Å beneath it as cut"}, "method": {"name": "r²SCAN on a slab", "program": "dft", "known_error": "In our r²SCAN tests on four faces of Fe and Ni, work functions were 0.25 to 1.0 eV too low, and Fe's mean surface energy matched measurement; other magnets' are untested."}, "notes": ["The surface stress is rough: in our test on one face of a metal, it went from 0.8 to 1.9 N/m with the mesh and the thickness.", "The moments are sizes, for each element's outermost atoms, however deep those lie. Each is within a sphere whose radius is about 0.4 of its atom's shortest bond, so a change in that bond at the face changes the value by that alone.", "The cut leaves half of one plane on each side, and a face that ends in a whole plane can have very different values.", "The cut breaks 28.1 Co–Ge (2.40 Å) bonds per nm², for the two new faces together.", "The slab is bare and stoichiometric. A learned potential (PET-OMat) chose its cut and starting positions, from which r²SCAN relaxed it. A reconstruction may have been missed, and no other thickness was tried.", "The remaining notes are on the crystal's structure and ground state.", "r²SCAN puts the magnetic metals Cr, Fe and Co too low in energy beside many of their compounds, so one that has been made can seem unstable, most of all where that element is among its competing phases.", "r²SCAN can give a metal moments that are too large, or that the real one lacks, and can choose the wrong order."], "caution": "Some of these results are doubtful; see the notes after them.", "structure": {"cell": {"a": 4.969, "c": 3.853}, "sites": [["Co", "3f", 0.5, 0, 0], ["Ga", "1a", 0, 0, 0], ["Ge", "2d", "1/3", "2/3", 0.5]], "relaxed_in": "r²SCAN", "starting_structure": "a calculated one, made by putting other elements into a structure from the Materials Project or the Crystallography Open Database and relaxing it with the learned potential PET-OMat", "slab": {"atoms": 24, "thickness_A": 15.4, "surface_cell": {"a": 4.91, "b": 5.0, "gamma": 119.4}}}, "values": {"surface_energy_J_per_m2": 1.64, "work_function_eV": 4.88, "tensile_surface_stress_averaged_over_directions_N_per_m": 2.6, "outer_atoms_move_out_from_slab_middle_A": {"Ge": -0.08}, "moment_within_spheres_of_topmost_atoms_μB": {"Co": 1.13}, "their_moment_within_spheres_in_the_crystal_μB": {"Co": {"least": 0.57, "greatest": 0.92}}}, "ground_state": {"method": "r²SCAN", "program": "dft", "energy_above_hull_meV_per_atom": 10, "magnetic_order": "antiferromagnetic"}, "notes_on_the_results": {"notes": ["Those differ slightly, which adds to the error of any difference between the runs, and can by itself fail a check.", "The slab was started in the crystal's magnetic order, and no other was tried, but the spins of some Co atoms near a face turned over.", "Another cut of this face gives 1.41 J/m², as the mean of its two sides.", "The remaining notes are on the crystal's structure and ground state.", "In its magnetic order, a distortion strains the crystal by up to 1.2% and shifts atoms by up to 0.02 Å, which is averaged out in the structure that is given."]}, "run_times": {"this_property": ["The learned potential PET-OMat, first guess at the structure, which DFT may not use (12 atoms): 7 s on 4 vCPUs (AMD EPYC).", "The learned potential PET-OMat, screening and relaxations of candidate slabs, 3 runs (at most 96 atoms): from 61 s (1 face) to 2.4 min (11 faces) on 16 vCPUs (AMD EPYC), summing to 4.5 min.", "r²SCAN relaxation in a fixed cell (24 atoms, 64 k-points, spin-polarised, cell with vacuum, 4 steps): 8.6 min on 16 vCPUs (AMD EPYC).", "r²SCAN single point, 10 runs (spin-polarised): from 29 s (12 atoms, 1,296 k-points) to 9.2 min (48 atoms, 55 k-points, cell with vacuum) on 16 vCPUs (AMD EPYC), summing to 37 min.", "r²SCAN relaxation in a fixed cell, 6 runs (spin-polarised, cell with vacuum): from 89 s (24 atoms, 64 k-points, 4 steps) to 8.7 min (48 atoms, 32 k-points, 6 steps) on 16 vCPUs (AMD EPYC), summing to 32 min.", "Together these used 22 vCPU-hours.", "These runs were for 7 cuts of its faces together."]}}